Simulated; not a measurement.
{"formula": "InHCl4", "space_group": "C2/c", "property": "one free layer's structure and bands, and the energy to peel it off the crystal", "method": {"name": "r²SCAN+rVV10, with HSE06 for the gap that is marked so", "program": "dft", "known_error": "In our tests its exfoliation energies lay within the wide scatter of measurements for three crystals and 35% under the one measurement for a fourth, the gaps of 11 monolayers were on average a fifth narrower than tunnelling spectra give on a substrate (which itself narrows them), and the ionisation energies of three dichalcogenides were within 0.15 eV of the usual values on a substrate, so that with the narrow gaps their affinities came out 0.4 to 0.6 eV too large, while wide-gap BN's ionisation energy was 1.5 eV too small. Those tests were all without HSE06."}, "notes": ["The layer's values leave out spin–orbit coupling.", "The shortest contact between the crystal's layers is Cl–Cl.", "The layer was relaxed with about 14 Å of vacuum between its images, keeping its symmetry, and wasn't tested for distortions or unstable vibrations. Its cell is converged to about 0.3% by its stress, with any steps made between relaxations in fixed cells.", "The space group and the ground state are the bulk crystal's, as are the sizes of the errors in the later notes, though their warnings about the method hold for the layer too.", "The remaining notes are on the crystal's structure and ground state.", "The gap of a halide in r²SCAN+rVV10 is typically 25 to 35% too narrow, by our tests."], "caution": "Some of these results are doubtful; see the notes after them.", "structure": {"free_layer": {"layer_group_in_its_standard_setting": "p112/a", "cell": {"a": 5.737, "b": 6.429, "gamma": 93.91}, "columns": ["element", "x", "y", "height_Å"], "atoms": [["In", 0.0, 0.75, -0.953], ["In", 0.0, 0.25, 0.953], ["H", 0.5, 0.75, -2.63], ["H", 0.5, 0.25, 2.63], ["Cl", 0.2653, 0.6135, -2.722], ["Cl", 0.7347, 0.8865, -2.722], ["Cl", 0.2414, 0.0904, -0.889], ["Cl", 0.7586, 0.4096, -0.889], ["Cl", 0.2414, 0.5904, 0.889], ["Cl", 0.7586, 0.9096, 0.889], ["Cl", 0.2653, 0.1135, 2.722], ["Cl", 0.7347, 0.3865, 2.722]], "relaxed_in": "r²SCAN+rVV10"}, "bulk_crystal": {"cell": {"a": 5.736, "b": 17.387, "c": 6.443, "beta": 94.11}, "sites": [["In", "4e", 0, 0.054, 0.25], ["H", "4e", 0, 0.6505, 0.25], ["Cl", "8f", 0.2414, 0.0516, 0.591], ["Cl", "8f", 0.2357, 0.3442, 0.8855]], "relaxed_in": "r²SCAN+rVV10", "starting_structure": "a calculated one from the Alexandria database"}}, "values": {"exfoliation_energy_meV_per_Å2": 4.7, "exfoliation_energy_meV_per_atom": 15, "exfoliation_energy_from_a_better_stacking_meV_per_Å2": 12.9, "layer_band_gap_eV": 4.42, "layer_gap_is_direct": true, "layer_valence_top_at": "Γ", "layer_conduction_bottom_at": "Γ", "layer_band_gap_hse06_eV": 5.22, "layer_ionisation_energy_eV": 8.34, "layer_electron_affinity_eV": 3.92, "layer_magnetic_order": "none", "layer_thickness_between_outermost_nuclei_Å": 5.44, "layer_strain_when_freed_percent": {"least": -0.3, "greatest": 0.1}, "layer_spacing_in_the_crystal_Å": 8.69, "shortest_contact_between_layers_Å": 3.59}, "ground_state": {"method": "r²SCAN+rVV10", "program": "dft", "energy_above_hull_meV_per_atom": 55, "magnetic_order": "none"}, "notes_on_the_results": {"notes": ["The exfoliation energy lies outside the usual range, so it may be wrong.", "By an estimate from runs of rigid layers, whose atoms were then relaxed, the crystal would gain 8.2 meV/Å² by sliding its layers to another stacking.", "Where the edges lie is less sure than the gap, since other valleys may come close.", "In HSE06, by the DFT code, at the same positions and without spin–orbit coupling, the layer's gap is 5.22 eV, direct or nearly so. The crystal's gap in HSE06 is 5.12 eV."]}, "run_times": {"this_property": ["r²SCAN+rVV10 single point, 9 runs (12 atoms): from 12 s (4×4×4 k-mesh) to 18 s (16 k-points, cell with vacuum) on 4 vCPUs (Intel Xeon), summing to 2.1 min.", "r²SCAN+rVV10 single point, 44 runs (12 atoms, 4×4×4 k-mesh): 5 to 20 s each on 16 vCPUs, summing to 5.5 min.", "r²SCAN+rVV10 relaxation in a fixed cell, 6 runs (12 atoms): from 8 s (16 k-points, cell with vacuum, 4 steps) to 15 s (16 k-points, cell with vacuum, 5 steps) on 16 vCPUs, summing to 60 s.", "r²SCAN+rVV10 single point with band energies (12 atoms, 16 k-points, bands at 63 k-points, cell with vacuum): 16 s on 16 vCPUs (Intel Xeon).", "r²SCAN+rVV10 single point with band energies (12 atoms, 16 k-points, bands at 5 k-points, cell with vacuum): 25 s on 4 vCPUs (Intel Xeon).", "HSE06 single point (12 atoms, 12 k-points, cell with vacuum): 17 s on 32 vCPUs (Intel Xeon).", "HSE06 single point with band energies (12 atoms, 36 k-points, bands at 1 k-point): 40 s on 16 vCPUs (Intel Xeon).", "Together these used 2.3 vCPU-hours."]}}